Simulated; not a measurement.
{"formula": "NbVMoRu", "space_group": "P4mm", "property": "Bader charges", "method": {"name": "r²SCAN, with Bader's analysis of the density", "program": "our DFT code", "known_error": "In our tests on over 100 crystals, our DFT code's and VASP's mean charges of an element differed by 0.01 e in the median, and by about 0.3 e at most, in perchlorates, where our DFT code's match a calculation with all the electrons."}, "notes": ["A Bader charge is not an oxidation state: in a salt it's usually smaller, and in an alloy it also counts how the atoms share the space.", "Our own script averages the atoms' charges, and gives any maximum of the density on a bond between two like atoms of a non-metal or metalloid to those atoms.", "Electrons between the atoms, as in an electride, count as an atom's unless the density has a maximum there."], "structure": {"cell": {"a": 3.109, "c": 6.232}, "sites": [["Nb", "1a", 0, 0, 0], ["V", "1a", 0, 0, 0.4954], ["Mo", "1b", 0.5, 0.5, 0.2648], ["Ru", "1b", 0.5, 0.5, 0.7437]], "relaxed_in": "r²SCAN", "starting_structure": "a calculated one from the Alexandria database"}, "values": {"mean_charges_e": {"Nb": 0.89, "V": 0.87, "Mo": -0.58, "Ru": -1.19}, "mean_basin_volumes_Å3": {"Nb": 13.6, "V": 10.4, "Mo": 17.4, "Ru": 18.8}}, "ground_state": {"method": "r²SCAN", "program": "our DFT code", "energy_above_hull_meV_per_atom": 51, "magnetic_order": "none"}, "run_times": {"this_property": ["Our DFT code, r²SCAN single point with Bader charges (4 atoms, 3,388 k-points): 52 s on 4 vCPUs (Intel Xeon)."]}}